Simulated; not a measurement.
{"formula": "LaInF6", "space_group": "Fm-3m", "property": "large polarons", "method": {"name": "r²SCAN, by Fröhlich's model and Feynman's solution of it, from the band masses, the Born charges and the vibrations at Γ", "program": "dft", "known_error": "In our tests on six simple semiconductors and halides, the electrons' coupling lay within 20% of the value that follows from measurements in five (listed by Devreese, arXiv:cond-mat/0004497) and was half of it in CuCl (whose measured phonon we took from memory), and holes, edges of d or f bands and compounds of Pb, Bi or Po weren't tested."}, "notes": ["Spin–orbit coupling is left out. Where an edge is made of the levels of In, other than s levels, it can change that carrier's mass severalfold, and the other values change with the mass.", "Masses are in electron masses, at the polar phonons' energy from each band edge, and α is the Fröhlich coupling. The model leaves out short-range forces, which can trap a carrier whatever its α.", "The remaining notes are on the crystal's structure and ground state.", "The gap of a halide in r²SCAN is typically 25 to 35% too narrow, by our tests."], "caution": "Some of these results are doubtful; see the notes after them.", "structure": {"cell": {"a": 8.814}, "sites": [["La", "4a", 0, 0, 0], ["In", "4b", 0.5, 0.5, 0.5], ["F", "24e", 0.2644, 0, 0]], "relaxed_in": "r²SCAN", "starting_structure": "a calculated one from the Alexandria database"}, "values": {"electron_frohlich_coupling": 5.67, "electron_polaron_binding_meV": null, "electron_polaron_mass_m_e": null, "hole_frohlich_coupling": 9.88, "hole_polaron_binding_meV": null, "hole_polaron_mass_m_e": null, "mean_longitudinal_polar_phonon_meV": 43}, "ground_state": {"method": "r²SCAN", "program": "dft", "energy_above_hull_meV_per_atom": 93, "magnetic_order": "none"}, "notes_on_the_results": {"notes": ["ε∞ is 1.96 and ε₀ is 6.02, and 1/ε∞ − 1/ε₀, as a mean over directions, is 0.344. The longitudinal polar modes that screen most lie between 24 and 70 meV.", "Electrons, at Γ: the conductivity mass is 0.81, and α uses ⟨√m⟩² = 0.79. Summed over the polar modes, α is 5.67, and with a mean phonon of 43 meV the length √(ħ/2mω) is 10.6 Å. The polaron is bound by 267 meV, and its mass is 4.5. The polaron's binding and mass count as no value, since so strongly coupled a carrier may well trap itself and hop, which a large polaron's model doesn't describe.", "Holes, at L: the conductivity mass is 1.7, and α uses ⟨√m⟩² = 2.4, over 2 bands. Summed over the polar modes, α is 9.88, and with a mean phonon of 43 meV the length √(ħ/2mω) is 6.1 Å. The polaron is bound by 563 meV, and its mass is 190. The bands' mixing, which is left out, would make the polaron heavier. By direction and band, the masses run from about 0.74 to 35 or more, so one mass stands for them only roughly. The polaron's binding and mass count as no value, since so strongly coupled a carrier may well trap itself and hop, which a large polaron's model doesn't describe. The conductivity mass and the polaron's mass are unsure, since they depend on how the band is interpolated and averaged between the calculated directions. Another valley at Γ, 0.09 eV further from the gap, is left out.", "Each band within 0.12 eV of an edge is calculated out to 0.4 Å⁻¹ from it, and interpolated smoothly between the calculated directions. The conductivity mass is from the carriers' mean squared speed in those bands, by Boltzmann's weights. Their kT is set to two fifths of the phonons' energy, so that a parabolic band's current would be carried at that energy.", "For the coupling and the range of masses, a band is taken as a parabola in each direction, which understates α and the polaron's mass where it flattens further out. Where it doesn't reach the phonons' energy, the parabola is fitted where it comes nearest to that, and is rough. In the coupling, a split-off band counts by its Boltzmann factor at 300 K, or is left out if it's over 0.04 eV away and flat in some direction. A polaron's mass is the conductivity mass times the factor that Feynman's whole solution gives for the ellipsoid that best fits its band.", "The lowest vibration at Γ, at 4i cm⁻¹, is too near zero to tell whether the crystal would distort."]}, "run_times": {"this_property": ["r²SCAN DFPT Γ-point phonons, permittivity and Born charges with their ground state (8 atoms, 4×4×4 k-mesh, further k-points of its own for the field's response): 37 s on 4 vCPUs (Intel Xeon).", "r²SCAN single point with band energies, 4 runs (8 atoms, 4×4×4 k-mesh): from 4 s (bands at 2 k-points) to 14 s (bands at 49 k-points) on 4 vCPUs (Intel Xeon), summing to 35 s.", "Together these used 4.8 vCPU-minutes."]}}